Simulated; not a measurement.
{"film": "CoSi", "face": "CoSi(100)", "precursor": "Co(acac)3", "co_reactants": ["SiHCl3", "H2"], "abbreviations": {"Hacac": "acetylacetone (enol), C5H8O2", "acac": "acetylacetonate, C5H7O2"}, "about": "A calculated cycle of thermal atomic layer deposition (ALD), in growth on one face of the film itself, so it says nothing of nucleation on another material. Its values are calculated, and use a measurement only where they say so. The precursor and the process may never have been tried, and volatility wasn't calculated. * marks an adsorbed species, (g) a gas and (s) a solid. Formulas show which atoms are joined, and no multiple bonds.", "caveat": "In rev-vdW-DF2's tests of this slab with Cl, CO and an adatom, a finer k-mesh than the energies' moved an energy of adsorption by up to 0.008 eV (0.5%), a wider cell (where the site was the same) by 0.005 eV (0.3%), and more held layers by 0.01 eV (0.7%), where the percentages are of those energies' mean size. The clean slab has no moment in rev-vdW-DF2, but r²SCAN+rVV10 has a magnetic state that is 20 meV an atom lower, which isn't used.", "series": ["Thermal ALD on CoSi(100) with SiHCl3 and then H2, in which the metal's precursor changes", "Thermal ALD on CoSi(100) from Co(acac)3, in which the co-reactant changes", "Thermal ALD from Co(acac)3 and SiHCl3 and then H2, in which the film or its face changes"], "conditions": "Co(acac)3 at 10 Pa for 2 s, then SiHCl3 at 100 Pa for 10 s, then H2 at 100 Pa for 10 s, each followed by 5 s in vacuum.", "method": {"slab": "The slab was cut from the crystal at rev-vdW-DF2's lattice (a = 4.419 Å), and is 7.5 Å thick, with its lowest 50% of atoms held and Co and Si outermost. In rev-vdW-DF2 it had the lowest surface energy, by only 1 to 3%, of 29 endings of 6 low-index faces that aren't polar, each in its smallest cell, at chemical potentials midway between those of the film's equilibria with its two neighbouring solids.", "dft": "Plane-wave PAW DFT in our DFT code. Each adsorbed fragment and each step was calculated alone on a slab about 11 to 14 Å wide. Learned potentials proposed poses and paths, and rev-vdW-DF2 gave the structures and the adsorbates' harmonic vibrations. r²SCAN+rVV10, optB88-vdW and RPBE are single points on those. optB88-vdW is close kin to rev-vdW-DF2, so their agreement shows little. RPBE has no dispersion, and can leave a molecule unbound on those structures, which acts as a false barrier to its landing, so its kinetics means little for bulky precursors. r²SCAN+rVV10 would make this slab a magnet, so for states with a moment it ran without spin, and rev-vdW-DF2's change with spin was added. ", "network": "The steps were listed by rule: the loss of each ligand, the scissions of small fragments, chosen transfers of H and of ligands, and the ways to volatile products. A step outside that list may be faster. A metal complex or silane that any of our cycles doses is taken only in the pose in which it lands, even where a step makes it on the face. Some have a form that is lower by 0.2 to about 2 eV, so such a step can be far too slow. A larger ligand breaks down only by the one or two routes that a rough search with the learned potential PET-MAD found easiest, and takes H in one order. That choice matters: for one Ru precursor, adding other cycles' carbon fragments cut the growth 7 to 600 times, and the precursor's own deposition thousands of times.", "rates": "Harmonic transition-state theory, on the adsorbates' own modes less a saddle's lowest, with those under 50 cm⁻¹ raised to that, and ideal gases with their full entropy. There's no tunnelling, and equivalent paths count once. Diffusion and a molecule's landing in its adsorbed state are assumed to have no barrier. An atom joins or leaves a solid, with no barrier, as a bare adatom. On a flat face a lone one usually lies well above the solid, so the last ligand may leave more easily at a real step or island. A metal atom can also do so with one of the face's O, as at a kink, and in a further run with one halogen. Either can give etching, which may or may not be real. Where DFT's layers of a compound film's own elements, or of Al or Zn, gather into islands, atoms also pass straight between those and the solids, which can speed etching as well as growth, though a step's values are a lone adatom's. Other atoms first have to leave theirs.", "simulation": "Our own mean-field rate equations, with 15 sites a nm² and nothing fitted to measurements, ran from the clean face for up to 100 cycles. Residues can go on building up for thousands, so even a growth that isn't marked as still changing may later fall, or stop. By-products never return, one with a metal, Si or B but no C or H leaves no faster than its vapour pressure in that functional allows (where it isn't also a reactant, and the calculated solids and 100 Pa of O2 can make it up; RPBE's is often many powers of ten above the others', and can give false etching), and the face keeps its structure. In a cycle, residues stay on top and block the face, and a solid that their chemical potentials favour is only noted. The precursor was also run by itself, on the steps that all its cycles on this face share, and once more with its metal's carbides, nitrides, oxides and phosphides free to grow and one atomic layer of the film within reach. Any carbon of its own can also become graphite, with no barrier, in a third such run, and in no other. In those three its own O, and its N except on a nitride, are crowded as its other fragments are. No other solid has a surface of its own, so the model can miss the growth of an oxide that ends a real window. The cycles ended sooner only where they repeated exactly, or were very slow to integrate. Any others are marked as still changing if their deposit varied by over 5% plus 0.005 atoms a nm² in the last 30, unless they swing. A swing's mean can depend on the time steps. The metal and each calculated compound of the film's two elements can grow, with no barrier to nucleation or to mixing, though a bare metal atom reaches a compound only through its pure solid, and one atomic layer of the earlier film can react in each cycle, or in the whole of a reactant's run by itself. Many windows rest on that depth. Si or B that nothing takes up stays adsorbed, so its dose limits itself by assumption. Bare foreign adatoms that are under 1e-20 a site name no solid, unless the face also holds islands of them, or bare carbon chains.", "crowding": "A fragment's binding weakens as in DFT's layers of it, or of one with the same two or more atoms other than H, and steeply beyond the densest, which a small cell can make too sharp for a large ligand. Any other, and NH3, is raised by the layer's spreading pressure times its van der Waals footprint, and if it's volatile by at most its binding. Any attraction in DFT's layers is left out, unless single atoms gather into islands. A gas with a calculated vapour pressure counts as volatile above 1e-4 Pa, a sharp switch that can itself start or stop the growth. Only this cycle's own layers lend their curves, so another cycle on this face may crowd the same fragment differently. A molecule that may lie on top of the layer takes almost no room, so one that evaporates slowly can pile up past a layer. A metal complex's saddle is raised as its reactants are, and any other by the mean of its two sides. There are no hydrogen bonds between unlike species, so NH3 and H2O are hindered too much. In 5678 of our rev-vdW-DF2 calculations of a fragment or a saddle in a layer of another, made after this rule was chosen, the mean rise was 0.52 eV, and 0.80 eV by this rule, whose mean error was 0.50 eV (77% of the rises' mean size). 40% of those layers were of O, CO, Cl or F, and 75% on pure metals. A full layer can jam, since a step's products need their whole size in it, which can give a false lack of growth. Growth can be very sensitive to those sizes: making one residue 7% smaller cut one cycle's a hundredfold, and giving fragments that differ only in H their own sizes, in place of one, moved some onsets by over 200 K, in several functionals alike. The model also assumes that H crowds only H, that bare metal atoms crowd only each other, that a co-reactant's own O, N, halogen, Si, B, Al or Zn species crowd only each other (but for O beside a halide or oxide precursor), and that all the rest crowd each other. In DFT's layers those groups do crowd each other. The assumption stands in for a real layer's defects and for reactions on top of it, so the groups' amounts can add up to more than a real face holds. One further run has a single group. Where a layer was calculated in two cells, and its lone fragment binds more strongly in the wider one than in the narrower, that gain is left out, as is any smaller repulsion."}, "checks_against_measurements": ["This model missed our pass mark against published processes (70% of each outcome right, and temperatures within 50 K, better than guessing their median and 75% in order). So did an earlier version, whose cases guided its changes. It ran at its own doses, on flat faces, and is fitted to no case, but wasn't built blind to any. Growth counted, self-limited or not, at any temperature that the paper tried, unless one foreign solid stayed favoured. The figures are rev-vdW-DF2's. Its new cases are too few for a pass. Of 6 processes that grew the metal, it grew it in 3, but all of those are just old cases with one more dose. In 6 that grew an oxide or a nitride, it grew no metal, but nothing else either. For 7 precursors, its temperatures of decomposition were a mean 219 K from the published ones (42% of the absolute temperature; +162 K with its sign), or 120 K (23%; +40 K) if their carbon can become graphite, against 85 K for guessing their median. Many of the published ones are only upper bounds, and one is disputed. On the old cases, which are no test of the changes, it grew the metal in 19 of the 24 that did (RPBE in 4, and rev-vdW-DF2 in 2 if every adsorbate crowds every other), and wrongly in 3 of the 11 that didn't. It was off by 78 K (16%; +58 K) in 18 lowest reported temperatures of growth, against 47 K for guessing, and by 267 K (50%; +255 K) in 8 of decomposition, or 126 K (24%; +37 K) with graphite, against 86 K. Temperatures outside 50 to 650 °C count as those ends, and without graphite 9 of the 15 precursors didn't decompose below 650 °C. Most of the processes that grew the metal burn the ligands of Ru, Rh or Ir, and none confirms the model's growth from a chloride, or of a silicide or an aluminide.", "Against the tabulated enthalpies of 26 whole reactions of 12 precursors (halides, carbonyls and RuO₄), for each molecule of precursor, the mean absolute error was 1.57 eV (47% of the mean size) in rev-vdW-DF2, 1.59 (47%) in r²SCAN+rVV10, 1.94 (57%) in optB88-vdW and 1.76 (52%) in RPBE. Every one was too far uphill in every method, so the methods' spread doesn't show this error. VASP repeated three of them in all but RPBE, and was a further 0.05 to 0.36 eV uphill (2% to 13% of the error). In rev-vdW-DF2, 93 differences between them of over 0.3 eV (5.1 on average) were 15% off, and 95% had the right sign. So rev-vdW-DF2 missed our pass mark (0.5 eV and 15%). For 3 that burn two precursors' ligands, the mean absolute error was 5.53 eV (8.9% of the mean size) in rev-vdW-DF2, 4.46 (7.1%) in r²SCAN+rVV10, 5.67 (9.1%) in optB88-vdW and 4.88 (7.8%) in RPBE. So rev-vdW-DF2 missed our pass mark (the same).", "Against 15 barriers of small molecules on Ru, Rh, Ir and NiAl, derived from measurements (three are those of functionals that match molecular beams, one of them RPBE), the mean absolute error was 0.41 eV (46% of the mean size) in rev-vdW-DF2, 0.50 (55%) in r²SCAN+rVV10, 0.35 (39%) in optB88-vdW and 0.16 (18%) in RPBE. On average rev-vdW-DF2 put the 7 from the gas 0.56 eV (77%) too low, the 5 splittings on the surface 0.29 eV (31%) too low and the 3 recombinations 0.28 eV (22%) too high. In rev-vdW-DF2, 29 differences between them of over 0.2 eV (0.87 on average) were 58% off, and 86% had the right sign. So rev-vdW-DF2 missed our pass mark (0.2 eV and 25%, with differences under 50% off and 85% right in sign). RPBE met it. Trends between faces are barely tested. No measured case had a halogen, a precursor or a large ligand, or was on Mo or a silicide.", "Against 9 binding energies of H, O and small molecules on Ru, Rh and Ir, derived from measurements, the mean absolute error was 0.33 eV (29% of the mean size) in rev-vdW-DF2, 0.49 (43%) in r²SCAN+rVV10, 0.33 (29%) in optB88-vdW and 0.29 (25%) in RPBE. In rev-vdW-DF2, all of them were too strong. RPBE's error is mostly that of NH₃ and two alkanes, which it binds too weakly or not at all. In rev-vdW-DF2, 7 differences between them of over 0.2 eV (0.61 on average) were 25% off, and 100% had the right sign. So rev-vdW-DF2 missed our pass mark (0.2 eV and 25%, with differences under 50% off and 85% right in sign). Trends between faces are barely tested. No measured case had a halogen, a precursor or a large ligand, or was on Mo or a compound."], "this_network": {"fragments": 85, "steps": {"with a saddle": 121, "with no saddle on their lowest proposed path": 2, "with an estimated top": 2, "dropped, since a fragment of theirs falls apart by itself": 1}, "layers": 17}, "how_steps_are_given": "Each functional's list is the reaction energy and the barrier (electronic, in eV), and log10 of the rate constant per second at 200, 300 and 400 °C. All are for the bare face, and count from reactants that lie apart, so crowding changes them. A rate is the constant times each reactant's coverage, and a landing's is for one site at its dose's pressure. The bonds and the prefactor are rev-vdW-DF2's, and the prefactor goes with the electronic barrier at 300 °C. The lists of fastest steps rank only scissions, chosen transfers and desorption, and not additions or most other reverse steps, which may be faster.", "cycle": {"simulation": "rev-vdW-DF2's at 375 °C", "outcome": "self-limited growth", "its last cycle's balance for each Co atom, to two figures, without traces but with side reactions, which an endless supply of gas can make huge": "Co(acac)3(g) + 4100 SiHCl3(g) → CoSi(s) + 1100 SiCl4(g) + 0.062 SiH2Cl2(g) + 3000 SiCl2(g) + 5.3 C2H4(g) + 1.8 CO2(g) + 0.057 C2H2(g) + 2.3 CO(g) + 1100 H2(g) + 0.14 CH4(g) + 2000 HCl(g) + 0.19 H2O(g)", "route": "One closed route along that cycle's net flows, for one unit of CoSi. Others run beside it, so its net reaction needn't be the balance. This route uses up CoSi in the dose of Co(acac)3, unlike the simulated dose as a whole, which gains it.", "net": {"reaction": "Co(acac)3(g) + 2 SiHCl3(g) + 3/2 H2(g) → CoSi(s) + SiCl4(g) + 6 C2H4(g) + 3 CO2(g) + 2 HCl(g)", "electronic energy, and free energy at 200, 300 and 400 °C with each gas at 1 bar, in eV": {"rev-vdW-DF2": [4.4, -1.52, -2.69, -3.83], "r²SCAN+rVV10": [5.53, -0.39, -1.55, -2.69], "optB88-vdW": [4.78, -1.14, -2.3, -3.45], "RPBE": [1.89, -4.03, -5.19, -6.33]}, "agreement": "The functionals agree on the sign at 300 °C, where they differ by up to 3.64 eV, or 124% of its mean size.", "by_other_methods": {"about": "Enthalpy at 298 K, partly from measurement. The gases and the solid's free atoms are in each method, in Gaussians, with rev-vdW-DF2's vibrations. The atoms condense by their elements' measured enthalpies of sublimation (CRC Handbook, 2000), and a compound forms from its elements in rev-vdW-DF2. It has no spin–orbit coupling, whose lowering of a heavy atom would put deposition further downhill. No rate or simulation uses it. Against the tabulated enthalpies of 12 reductions of gaseous halides and oxides by H₂, the mean absolute error was 0.46 eV (20% of the mean size) in ωB97M-V, 0.55 (23%) in ωB97M(2) and 0.35 (15%) in CCSD(T). So ωB97M-V missed our pass mark (0.5 eV and 15%). On the 26 reactions by which the slabs' methods were checked, the mean absolute error was 0.72 eV (21% of the mean size) in ωB97M-V, 0.85 (25%) in ωB97M(2) and 0.32 (9.4%) in CCSD(T). On the 3 that burn ligands, the mean absolute error was 1.68 eV (2.7% of the mean size) in ωB97M-V, 1.68 (2.7%) in ωB97M(2) and 0.32 (2.1%) in CCSD(T) (on the 1 that gave a value). No scored case had Rh or Ir. The double hybrid ωB97M(2) can break down on Ni and Co complexes: it gives 4.0 eV for Ni(CO)4 → Ni + 4 CO, over twice CCSD(T)'s 1.9. No scored case had Co.", "enthalpy_at_25_°C_eV": {"ωB97M-V": 3.35, "ωB97M(2)": 4.08}}}, "doses": [{"dose": "Co(acac)3", "sum": "CoSi(s) + Co(acac)3(g) → Co2Si(s) + 3 CO2(g) + 21/2 H2(g) + 6 C2*", "steps": [{"step": "Co(acac)3(g) → Co(acac)3*", "rev-vdW-DF2": [-2.16, 0.0, 3.6, 3.6, 3.6], "r²SCAN+rVV10": [-2.54, 0.0, 3.6, 3.6, 3.6], "optB88-vdW": [-2.31, 0.0, 3.6, 3.6, 3.6], "RPBE": [0.79, 0.79, -13.1, -11.6, -10.5]}, {"step": "Co(acac)3* → Co(acac)2* + acac*", "note": "Its lowest proposed path only rose, with no saddle, so the barrier is a lower bound for that path.", "rev-vdW-DF2": [-1.73, 0.87, 4.6, 6.2, 7.3], "r²SCAN+rVV10": [-1.53, 1.0, 3.2, 4.8], "optB88-vdW": [-1.61, 0.84, 5.0, 6.5, 7.6], "RPBE": [-1.17, 0.48, 8.8, 9.6, 10.3], "log10_prefactor": 13.9}, {"step": "Co(acac)2* → Co(acac)* + acac*", "note": "Its top is the highest of several saddles.", "rev-vdW-DF2": [-0.65, 6.2, 7.6, 8.6], "r²SCAN+rVV10": [-0.54, 4.1, 5.8, 7.1], "optB88-vdW": [-0.44, 0.79, 6.0, 7.4, 8.4], "RPBE": [-0.45, 0.57, 8.4, 9.4, 10.1], "bonds_at_the_saddle": "Co–O 1.94 Å", "log10_prefactor": 14.4}, {"step": "Co(acac)* → Co(CH3C(O)CHC(CH2)O)* + H*", "rev-vdW-DF2": [0.19, 0.84, 4.6, 6.0, 7.0], "r²SCAN+rVV10": [0.05, 5.4, 6.7, 7.5], "optB88-vdW": [0.21, 0.94, 3.5, 5.1, 6.2], "RPBE": [0.17, 0.91, 3.9, 5.4, 6.5], "bonds_at_the_saddle": "C–H 1.56 Å", "log10_prefactor": 13.4}, {"step": "Co(CH3C(O)CHC(CH2)O)* → Co* + CH3C(O)CHC(CH2)O*", "note": "Its top is the highest of several saddles.", "rev-vdW-DF2": [0.41, 1.26, 0.2, 2.5, 4.1], "r²SCAN+rVV10": [0.66, -1.8, 0.9, 2.8], "optB88-vdW": [0.38, 1.21, 0.7, 2.9, 4.5], "RPBE": [0.42, 1.16, 3.4, 4.9], "bonds_at_the_saddle": "Co–O 2.04 Å", "log10_prefactor": 13.6}, {"step": "acac* → CH3C(O)CHC(CH2)O* + H*", "times": "2", "rev-vdW-DF2": [0.68, 6.4, 7.5, 8.3], "r²SCAN+rVV10": [0.13, 0.69, 6.2, 7.4, 8.2], "optB88-vdW": [0.09, 0.71, 6.0, 7.2, 8.0], "RPBE": [0.13, 0.69, 6.3, 7.4, 8.2], "bonds_at_the_saddle": "C–H 1.59 Å", "log10_prefactor": 13.5}, {"step": "CH3C(O)CHC(CH2)O* → CH3CCHC(CH2)O* + O*", "times": "3", "rev-vdW-DF2": [0.04, 1.34, -0.7, 1.7, 3.4], "r²SCAN+rVV10": [0.09, 1.43, -1.6, 0.9, 2.7], "optB88-vdW": [0.05, 1.38, -1.1, 1.3, 3.1], "RPBE": [0.27, 1.45, -1.9, 0.7, 2.5], "bonds_at_the_saddle": "C–O 1.98 Å", "log10_prefactor": 13.5}, {"step": "CH3CCHC(CH2)O* → CH3CCHCCH2* + O*", "times": "3", "rev-vdW-DF2": [-0.41, 0.87, 3.6, 5.2, 6.3], "r²SCAN+rVV10": [-0.64, 0.83, 4.1, 5.6, 6.6], "optB88-vdW": [-0.36, 0.91, 3.2, 4.9, 6.0], "RPBE": [-0.29, 1.15, 0.6, 2.7, 4.2], "bonds_at_the_saddle": "C–O 1.98 Å", "log10_prefactor": 12.9}, {"step": "CH3CCHCCH2* → CH3CCHCCH* + H*", "times": "3", "rev-vdW-DF2": [-0.08, 0.29, 10.8, 11.2, 11.5], "r²SCAN+rVV10": [-0.09, 0.31, 10.7, 11.1, 11.4], "optB88-vdW": [-0.06, 0.34, 10.4, 10.9, 11.2], "RPBE": [-0.07, 0.31, 10.7, 11.1, 11.4], "bonds_at_the_saddle": "C–H 1.61 Å", "log10_prefactor": 13.8}, {"step": "CH3CCHCCH* → CH2CCHCCH* + H*", "times": "3", "rev-vdW-DF2": [0.55, 0.9, 4.4, 5.9, 6.9], "r²SCAN+rVV10": [0.58, 0.93, 4.1, 5.6, 6.7], "optB88-vdW": [0.54, 0.93, 4.1, 5.7, 6.8], "RPBE": [0.65, 1.03, 3.1, 4.8, 6.0], "bonds_at_the_saddle": "C–H 1.84 Å", "log10_prefactor": 13.8}, {"step": "CH2CCHCCH* → CH2CCHC* + CH*", "times": "3", "rev-vdW-DF2": [0.71, 1.63, -3.7, -0.7, 1.4], "r²SCAN+rVV10": [0.66, 1.76, -5.0, -1.9, 0.4], "optB88-vdW": [0.7, 1.63, -3.7, -0.7, 1.4], "RPBE": [0.8, 1.75, -5.0, -1.8, 0.4], "bonds_at_the_saddle": "C–C 2.13 Å", "log10_prefactor": 13.6}, {"step": "CH2CCHC* → CH2CCC* + H*", "times": "3", "rev-vdW-DF2": [0.64, 1.16, 2.1, 4.0, 5.4], "r²SCAN+rVV10": [0.57, 1.14, 2.4, 4.3, 5.6], "optB88-vdW": [0.7, 1.24, 1.3, 3.4, 4.9], "RPBE": [0.78, 1.36, 0.0, 2.3, 4.0], "bonds_at_the_saddle": "C–H 1.81 Å", "log10_prefactor": 14.3}, {"step": "CH2CCC* → CH2C* + C2*", "times": "3", "rev-vdW-DF2": [0.65, 1.21, 0.8, 3.0, 4.5], "r²SCAN+rVV10": [0.55, 1.18, 1.1, 3.2, 4.7], "optB88-vdW": [0.63, 1.23, 0.6, 2.8, 4.4], "RPBE": [0.63, 1.29, 0.0, 2.3, 3.9], "bonds_at_the_saddle": "C–C 2.05 Å", "log10_prefactor": 13.6}, {"step": "CH2C* → CHC* + H*", "times": "3", "rev-vdW-DF2": [0.65, 0.84, 5.5, 6.8, 7.7], "r²SCAN+rVV10": [0.64, 0.85, 5.3, 6.6, 7.6], "optB88-vdW": [0.62, 0.92, 4.5, 6.0, 7.1], "RPBE": [0.52, 1.0, 3.7, 5.4, 6.5], "bonds_at_the_saddle": "C–H 1.78 Å", "log10_prefactor": 14.1}, {"step": "CHC* → C2* + H*", "times": "3", "rev-vdW-DF2": [0.45, 0.83, 5.3, 6.6, 7.5], "r²SCAN+rVV10": [0.34, 0.72, 6.4, 7.6, 8.4], "optB88-vdW": [0.58, 1.0, 3.5, 5.1, 6.3], "RPBE": [0.64, 1.08, 2.6, 4.4, 5.7], "bonds_at_the_saddle": "C–H 1.66 Å", "log10_prefactor": 13.9}, {"step": "CH* + O* → HCO*", "times": "3", "rev-vdW-DF2": [0.41, 1.23, 0.2, 2.5, 4.1], "r²SCAN+rVV10": [0.56, 1.32, -0.8, 1.6, 3.3], "optB88-vdW": [0.47, 1.32, -0.8, 1.6, 3.3], "RPBE": [0.11, 1.05, 2.1, 4.0, 5.4], "bonds_at_the_saddle": "C–O 1.89 Å", "log10_prefactor": 13.3}, {"step": "HCO* → CO* + H*", "times": "3", "rev-vdW-DF2": [-0.78, 0.49, 8.7, 9.6, 10.2], "r²SCAN+rVV10": [-0.82, 0.61, 7.5, 8.6, 9.4], "optB88-vdW": [0.47, 9.0, 9.8, 10.4], "RPBE": [-0.9, 0.36, 10.1, 10.7, 11.2], "bonds_at_the_saddle": "C–H 1.13 Å", "log10_prefactor": 13.9}, {"step": "CO* + O* → CO2*", "times": "3", "rev-vdW-DF2": [1.19, 1.52, -3.0, -0.2, 1.8], "r²SCAN+rVV10": [1.27, 1.61, -4.0, -1.0, 1.1], "optB88-vdW": [1.26, 1.53, -3.2, -0.3, 1.7], "RPBE": [1.09, 1.42, -1.9, 0.7, 2.5], "bonds_at_the_saddle": "O–C 1.83 Å", "log10_prefactor": 13.2}, {"step": "CO2* → CO2(g)", "times": "3", "rev-vdW-DF2": [0.58, 0.58, 10.1, 11.1, 11.8], "r²SCAN+rVV10": [0.7, 0.7, 8.7, 10.0, 10.8], "optB88-vdW": [0.6, 0.6, 9.8, 10.9, 11.6], "RPBE": [-0.02, 0.0, 13.0, 13.1, 13.1], "log10_prefactor": 16.1}, {"step": "2 H* → H2*", "times": "21/2", "rev-vdW-DF2": [-0.21, 0.22, 11.6, 12.0, 12.3], "r²SCAN+rVV10": [-0.26, 0.16, 12.2, 12.5, 12.7], "optB88-vdW": [-0.2, 0.26, 11.1, 11.6, 11.9], "RPBE": [-0.21, 0.26, 11.1, 11.6, 11.9], "bonds_at_the_saddle": "H–H 1.97 Å", "log10_prefactor": 13.9}, {"step": "H2* → H2(g)", "times": "21/2", "rev-vdW-DF2": [0.66, 0.66, 8.5, 9.6, 10.3], "r²SCAN+rVV10": [0.83, 0.83, 6.6, 8.0, 9.0], "optB88-vdW": [0.59, 0.59, 9.2, 10.2, 10.8], "RPBE": [0.44, 0.44, 10.8, 11.5, 11.9], "log10_prefactor": 15.3}, {"step": "Co* → Co(s)", "note": "r²SCAN+rVV10's energy is left out, since the adatom's borrowed change with spin wouldn't cancel against the solid's own. That functional's simulation still uses it.", "reaction_energy_eV": {"rev-vdW-DF2": -1.12, "optB88-vdW": -1.08, "RPBE": -0.96}}, {"step": "2 CoSi(s) → Co2Si(s) + Si*", "times": "1/2", "reaction_energy_eV": {"rev-vdW-DF2": 0.94, "r²SCAN+rVV10": 0.9, "optB88-vdW": 0.84, "RPBE": 0.96}}, {"step": "1/2 Co(s) + Si* → 1/2 CoSi2(s)", "times": "2", "reaction_energy_eV": {"rev-vdW-DF2": -0.59, "r²SCAN+rVV10": -0.55, "optB88-vdW": -0.58, "RPBE": -0.57}}, {"step": "2/3 CoSi2(s) → 1/3 Co2Si(s) + Si*", "times": "3/2", "reaction_energy_eV": {"rev-vdW-DF2": 0.38, "r²SCAN+rVV10": 0.41, "optB88-vdW": 0.39, "RPBE": 0.38}}]}, {"dose": "SiHCl3", "sum": "Co2Si(s) + 2 SiHCl3(g) → 2 CoSi(s) + SiCl4(g) + 2 HCl(g)", "steps": [{"step": "SiHCl3(g) → SiHCl3*", "times": "2", "rev-vdW-DF2": [0.0, 4.8, 4.8, 4.8], "r²SCAN+rVV10": [-1.27, 0.0, 4.8, 4.8, 4.8], "optB88-vdW": [-1.19, 0.0, 4.8, 4.8, 4.8], "RPBE": [0.01, 0.01, 0.4, 0.7, 0.9]}, {"step": "SiHCl3* → SiCl3* + H*", "times": "2", "note": "In DFT further bonds parted beyond its top.", "rev-vdW-DF2": [0.01, 13.0, 13.0, 13.0], "r²SCAN+rVV10": [-0.49, 0.0, 13.0, 13.1, 13.1], "optB88-vdW": [-0.45, 0.15, 11.6, 11.9, 12.0], "RPBE": [-0.65, 0.04, 12.9, 12.9, 12.9], "bonds_at_the_saddle": "Si–H 2.49 Å", "log10_prefactor": 13.2}, {"step": "SiCl3* → SiCl2* + Cl*", "rev-vdW-DF2": [0.05, 11.6, 11.9, 12.0], "r²SCAN+rVV10": [-0.08, 0.09, 11.9, 12.1, 12.2], "optB88-vdW": [0.19, 0.19, 11.1, 11.5, 11.9], "RPBE": [0.22, 0.22, 10.8, 11.3, 11.6], "bonds_at_the_saddle": "Cl–Si 2.69 Å", "log10_prefactor": 12.9}, {"step": "SiCl2* → SiCl* + Cl*", "rev-vdW-DF2": [-0.06, 0.23, 10.1, 10.5, 10.8], "r²SCAN+rVV10": [0.01, 0.23, 10.1, 10.5, 10.8], "optB88-vdW": [-0.06, 0.22, 10.2, 10.6, 10.9], "RPBE": [-0.01, 0.19, 10.5, 10.8, 11.1], "bonds_at_the_saddle": "Cl–Si 3.58 Å", "log10_prefactor": 12.5}, {"step": "SiCl* → Cl* + Si*", "rev-vdW-DF2": [0.03, 0.09, 11.6, 11.8, 11.9], "r²SCAN+rVV10": [-0.03, 0.1, 11.5, 11.7, 11.8], "optB88-vdW": [0.04, 0.09, 11.7, 11.8, 11.9], "RPBE": [-0.03, 0.09, 11.7, 11.8, 11.9], "bonds_at_the_saddle": "Si–Cl 3.07 Å", "log10_prefactor": 12.6}, {"step": "SiCl3* + Cl* → SiCl4*", "rev-vdW-DF2": [1.24, 1.76, -6.1, -2.8, -0.5], "r²SCAN+rVV10": [1.86, -7.1, -3.7], "optB88-vdW": [1.18, 1.75, -5.9, -2.7, -0.4], "RPBE": [0.98, 1.8, -6.5, -3.2, -0.8], "bonds_at_the_saddle": "Si–Cl 2.10 Å", "log10_prefactor": 12.7}, {"step": "SiCl4* → SiCl4(g)", "rev-vdW-DF2": [0.63, 0.63, 9.9, 10.9, 11.5], "r²SCAN+rVV10": [0.74, 0.74, 8.7, 9.9, 10.7], "optB88-vdW": [0.71, 0.71, 9.0, 10.2, 10.9], "RPBE": [-0.26, 0.0, 13.0, 13.1, 13.1], "log10_prefactor": 16.4}, {"step": "Co2Si(s) + Si* → 2 CoSi(s)", "reaction_energy_eV": {"rev-vdW-DF2": -0.94, "r²SCAN+rVV10": -0.9, "optB88-vdW": -0.84, "RPBE": -0.96}}, {"step": "Cl* + H* → HCl*", "times": "2", "rev-vdW-DF2": [0.93, 1.02, 3.5, 5.3, 6.6], "r²SCAN+rVV10": [0.99, 1.09, 2.8, 4.8, 6.1], "optB88-vdW": [0.93, 1.06, 3.1, 5.0, 6.3], "RPBE": [0.89, 1.0, 3.7, 5.5, 6.8], "bonds_at_the_saddle": "Cl–H 1.53 Å", "log10_prefactor": 14.3}, {"step": "HCl* → HCl(g)", "times": "2", "rev-vdW-DF2": [0.47, 0.47, 10.0, 10.7, 11.2], "r²SCAN+rVV10": [0.57, 0.57, 8.9, 9.8, 10.4], "optB88-vdW": [0.47, 0.47, 10.0, 10.7, 11.2], "RPBE": [0.04, 0.04, 13.0, 13.1, 13.1], "log10_prefactor": 14.8}]}, {"dose": "H2", "sum": "12 H2(g) + 6 C2* → 6 C2H4(g)", "steps": [{"step": "H2(g) → H2*", "times": "12", "rev-vdW-DF2": [-0.66, 0.0, 5.8, 5.7, 5.7], "r²SCAN+rVV10": [-0.83, 0.0, 5.8, 5.7, 5.7], "optB88-vdW": [-0.59, 0.0, 5.8, 5.7, 5.7], "RPBE": [-0.44, 0.0, 5.8, 5.7, 5.7]}, {"step": "H2* → 2 H*", "times": "12", "rev-vdW-DF2": [0.21, 0.43, 9.6, 10.2, 10.7], "r²SCAN+rVV10": [0.26, 0.42, 9.6, 10.3, 10.7], "optB88-vdW": [0.2, 9.2, 9.9, 10.4], "RPBE": [0.21, 0.47, 9.1, 9.8, 10.4], "bonds_at_the_saddle": "H–H 1.97 Å", "log10_prefactor": 14.0}, {"step": "C2* + H* → CHC*", "times": "6", "rev-vdW-DF2": [-0.45, 0.38, 9.4, 10.1, 10.6], "r²SCAN+rVV10": [-0.34, 0.38, 9.4, 10.1, 10.6], "optB88-vdW": [-0.58, 0.42, 9.0, 9.8, 10.3], "RPBE": [-0.64, 0.43, 8.8, 9.6, 10.2], "bonds_at_the_saddle": "C–H 1.66 Å", "log10_prefactor": 13.4}, {"step": "CHC* + H* → CH2C*", "times": "6", "rev-vdW-DF2": [-0.65, 0.19, 10.5, 10.8, 11.0], "r²SCAN+rVV10": [-0.64, 0.22, 10.1, 10.5, 10.8], "optB88-vdW": [-0.62, 0.3, 9.2, 9.8, 10.2], "RPBE": [-0.52, 0.48, 7.3, 8.2, 8.8], "bonds_at_the_saddle": "C–H 1.78 Å", "log10_prefactor": 12.4}, {"step": "CH2C* + H* → CH2CH*", "times": "6", "rev-vdW-DF2": [0.42, 8.6, 9.4, 9.9], "r²SCAN+rVV10": [-0.78, 0.42, 8.5, 9.3, 9.9], "optB88-vdW": [-0.82, 0.45, 8.2, 9.1, 9.7], "RPBE": [-0.9, 0.48, 8.0, 8.9, 9.5], "bonds_at_the_saddle": "C–H 1.71 Å", "log10_prefactor": 13.0}, {"step": "CH2CH* + H* → CH3CH*", "times": "6", "rev-vdW-DF2": [0.1, 0.36, 9.3, 10.0, 10.5], "r²SCAN+rVV10": [0.05, 0.33, 9.6, 10.3, 10.7], "optB88-vdW": [0.4, 8.9, 9.7, 10.2], "RPBE": [0.06, 0.36, 9.3, 10.0, 10.5], "bonds_at_the_saddle": "C–H 1.78 Å", "log10_prefactor": 13.2}, {"step": "CH3CH* + H* → C2H5*", "times": "6", "rev-vdW-DF2": [-0.31, 0.17, 11.5, 11.9, 12.2], "r²SCAN+rVV10": [-0.25, 0.26, 10.5, 11.1, 11.5], "optB88-vdW": [-0.38, 0.13, 12.0, 12.3, 12.5], "RPBE": [0.08, 12.4, 12.7, 12.9], "bonds_at_the_saddle": "C–H 1.83 Å", "log10_prefactor": 13.4}, {"step": "C2H5* → C2H4* + H*", "times": "6", "rev-vdW-DF2": [0.06, 0.64, 7.1, 8.2, 8.9], "r²SCAN+rVV10": [0.11, 0.7, 6.6, 7.7, 8.5], "optB88-vdW": [0.1, 0.75, 6.0, 7.3, 8.1], "RPBE": [0.14, 5.9, 7.2, 8.1], "bonds_at_the_saddle": "C–H 1.53 Å", "log10_prefactor": 13.8}, {"step": "C2H4* → C2H4(g)", "times": "6", "rev-vdW-DF2": [1.32, 1.32, 2.9, 5.2, 6.8], "r²SCAN+rVV10": [1.47, 1.47, 1.4, 3.9, 5.7], "optB88-vdW": [1.27, 1.27, 3.5, 5.7, 7.2], "RPBE": [0.69, 0.69, 9.6, 10.8, 11.5], "log10_prefactor": 16.8}]}]}, "competing_reactions": {"fastest_steps_of_each_reactant_and_ligand": {"Co(acac)3*": [{"step": "Co(acac)3* → Co(CH3C(O)CHC(CH2)O)(acac)2* + H*", "rev-vdW-DF2": [0.73, 5.4, 6.5, 7.3], "r²SCAN+rVV10": [-1.03, 0.72, 5.5, 6.6, 7.4], "optB88-vdW": [-1.14, 0.82, 4.4, 5.7, 6.6], "RPBE": [-0.15, 1.01, 2.4, 4.1, 5.2], "bonds_at_the_saddle": "C–H 1.65 Å", "log10_prefactor": 12.9}, {"step": "Co(acac)3* → Co(acac)2* + acac*", "values": "as above"}, {"step": "Co(acac)3* + H* → Co(acac)2* + Hacac*", "note": "Its top is the highest of several saddles.", "rev-vdW-DF2": [0.96, 3.6, 5.3, 6.5], "r²SCAN+rVV10": [-1.13, 1.09, 2.2, 4.1, 5.5], "optB88-vdW": [-1.31, 1.02, 2.9, 4.8, 6.0], "RPBE": [-0.98, 1.01, 3.0, 4.8, 6.1], "bonds_at_the_saddle": "Co–O 1.96 Å, O–H 1.29 Å", "log10_prefactor": 13.7}, {"step": "Co(acac)3* → Co(acac)3(g)", "rev-vdW-DF2": [2.16, 2.16, -1.8, 2.3, 5.1], "r²SCAN+rVV10": [2.54, 2.54, -5.9, -1.1, 2.2], "optB88-vdW": [2.31, 2.31, -3.4, 0.9, 3.9], "RPBE": [-0.79, 0.0, 13.0, 13.1, 13.1], "log10_prefactor": 21.3}], "SiHCl3*": [{"step": "SiHCl3* → SiCl3* + H*", "values": "as above"}, {"step": "SiHCl3* → SiHCl2* + Cl*", "rev-vdW-DF2": [11.7, 11.9, 12.0], "r²SCAN+rVV10": [-0.89, 0.0, 13.0, 13.0, 12.9], "optB88-vdW": [-0.51, 0.22, 10.7, 11.0, 11.3], "RPBE": [-0.68, 0.11, 11.8, 12.0, 12.1], "bonds_at_the_saddle": "Si–Cl 2.95 Å", "log10_prefactor": 12.9}, {"step": "SiHCl3* → SiHCl3(g)", "rev-vdW-DF2": [4.6, 6.6, 8.0], "r²SCAN+rVV10": [1.27, 1.27, 3.8, 6.0, 7.5], "optB88-vdW": [1.19, 1.19, 4.6, 6.6, 8.0], "RPBE": [-0.01, 0.0, 13.0, 13.1, 13.1], "log10_prefactor": 17.1}], "H2*": [{"step": "H2* → 2 H*", "values": "as above"}, {"step": "H2* → H2(g)", "values": "as above"}], "acac*": [{"step": "acac* → CH3C(O)CHC(CH2)O* + H*", "values": "as above"}, {"step": "acac* → CH3CCHC(CH3)O* + O*", "rev-vdW-DF2": [-0.05, 0.83, 3.6, 5.1, 6.2], "r²SCAN+rVV10": [-0.11, 0.86, 3.3, 4.8, 5.9], "optB88-vdW": [-0.04, 0.85, 3.4, 4.9, 6.0], "RPBE": [0.26, 1.07, 1.1, 3.0, 4.4], "bonds_at_the_saddle": "C–O 2.10 Å", "log10_prefactor": 12.4}]}, "the_precursor_alone": {"about": "One dose and purge of the precursor on the clean face at 400 °C, in rev-vdW-DF2's simulation.", "gases_given_off_less_taken_up_per_nm2": {"H2(g)": 8.1, "CO(g)": 1.3, "CO2(g)": 1.1, "Co(acac)3(g)": -0.78, "H2O(g)": 0.068, "C2H2(g)": 0.0086}, "left_on_each_nm2": {"C2*": 4.6, "O*": 1.0}, "one_of_its_routes": "CoSi(s) + Co(acac)3(g) → Co2Si(s) + 3 CO2(g) + 21/2 H2(g) + 6 C2*", "steps": [{"step": "Co(acac)3(g) → Co(acac)3*", "values": "as above"}, {"step": "Co(acac)3* → Co(acac)2* + acac*", "values": "as above"}, {"step": "Co(acac)2* → Co(acac)* + acac*", "values": "as above"}, {"step": "Co(acac)* → Co(CH3C(O)CHC(CH2)O)* + H*", "values": "as above"}, {"step": "Co(CH3C(O)CHC(CH2)O)* → Co* + CH3C(O)CHC(CH2)O*", "values": "as above"}, {"step": "acac* → CH3C(O)CHC(CH2)O* + H*", "times": "2", "values": "as above"}, {"step": "CH3C(O)CHC(CH2)O* → CH3CCHC(CH2)O* + O*", "times": "3", "values": "as above"}, {"step": "CH3CCHC(CH2)O* → CH3CCHCCH2* + O*", "times": "3", "values": "as above"}, {"step": "CH3CCHCCH2* → CH3CCHCCH* + H*", "times": "3", "values": "as above"}, {"step": "CH3CCHCCH* → CH2CCHCCH* + H*", "times": "3", "values": "as above"}, {"step": "CH2CCHCCH* → CH2CCHC* + CH*", "times": "3", "values": "as above"}, {"step": "CH2CCHC* → CH2CCC* + H*", "times": "3", "values": "as above"}, {"step": "CH2CCC* → CH2C* + C2*", "times": "3", "values": "as above"}, {"step": "CH2C* → CHC* + H*", "times": "3", "values": "as above"}, {"step": "CHC* → C2* + H*", "times": "3", "values": "as above"}, {"step": "CH* + O* → HCO*", "times": "3", "values": "as above"}, {"step": "HCO* → CO* + H*", "times": "3", "values": "as above"}, {"step": "CO* + O* → CO2*", "times": "3", "values": "as above"}, {"step": "CO2* → CO2(g)", "times": "3", "values": "as above"}, {"step": "2 H* → H2*", "times": "21/2", "values": "as above"}, {"step": "H2* → H2(g)", "times": "21/2", "values": "as above"}, {"step": "Co* → Co(s)", "values": "as above"}, {"step": "2 CoSi(s) → Co2Si(s) + Si*", "values": "as above"}, {"step": "Co(s) + Si* → CoSi(s)", "reaction_energy_eV": {"rev-vdW-DF2": -1.09, "r²SCAN+rVV10": -0.94, "optB88-vdW": -1.0, "RPBE": -1.05}}]}, "by_thermodynamics": {"about": "Each reactant's most favourable overall reaction by itself or with the film, whatever its rate, among the calculated solids and this network's gases, by rev-vdW-DF2's free energy at 300 °C.", "Co(acac)3": {"reaction": "7 CoSi(s) + Co(acac)3(g) → 4 Co2Si(s) + 3 SiO2(s) + 39/4 C(s) + 21/4 CH4(g)", "electronic energy, and free energy at 200, 300 and 400 °C with each gas at 1 bar, in eV": {"rev-vdW-DF2": [-14.93, -17.24, -17.64, -18.03], "r²SCAN+rVV10": [-16.03, -18.34, -18.74, -19.12], "optB88-vdW": [-16.03, -18.34, -18.74, -19.13], "RPBE": [-13.02, -15.33, -15.73, -16.12]}, "agreement": "The functionals agree on the sign at 300 °C, where they differ by up to 3.01 eV, or 17% of its mean size."}, "SiHCl3": {"reaction": "1/4 CoSi(s) + SiHCl3(g) → 1/4 CoSi2(s) + 3/4 SiCl4(g) + 1/2 H2(g)", "electronic energy, and free energy at 200, 300 and 400 °C with each gas at 1 bar, in eV": {"rev-vdW-DF2": [-0.05, -0.13, -0.14], "r²SCAN+rVV10": [-0.06, -0.13, -0.14, -0.16], "optB88-vdW": [-0.03, -0.1, -0.11], "RPBE": [0.04, -0.03, -0.04, -0.05]}}, "H2": "none"}, "decomposition_in_the_gas": {"method": "Single points in Gaussian bases in our DFT code, on PBE0-D3(BJ) structures, for the single steps that a search with the learned potential OrbMol-v2 found likeliest. Saddles have transition-state theory's rates, and bonds that break without one a ceiling, from rejoining at every collision. The rates are for 10 Pa of the vapour in 100 Pa of N2, and are forward ones alone, so less is lost where the products rejoin. Surfaces, chains and routes of several steps aren't counted, and can be far faster. Against 5 measured rates of silanes' and aluminium alkyls' eliminations at high pressure, the rates were off by a mean factor of 18.1 in ωB97M-V, 19.8 in PBE0-D3(BJ) and 86.0 in r²SCAN-D4. As free-energy barriers, in ωB97M-V, 8 differences between them of over 0.2 eV (0.68 on average) were 29% off, and 100% had the right sign. So ωB97M-V missed our pass mark (tenfold, with differences under 50% off and 85% right in sign). No transition metal's rate was checked, nor the slowing at low pressure. These rates aren't in the simulation.", "Co(acac)3": {"fastest_at_400_°C": "Co(acac)3 → Co(acac)2 + acac", "doubts": ["Some of these results are doubtful; see the notes after them."], "log10 of a ceiling on the calculated channels' forward rate per second at 200, 300 and 400 °C": {"ωB97M-V": [3.7, 6.5, 6.8], "PBE0-D3(BJ)": [6.1, 6.8, 6.8], "r²SCAN-D4": [-4.1, 0.7, 4.1], "ωB97M(2)": [-4.9, 0.1, 3.5]}, "notes_on_the_results": {"doubts": ["The fastest channel, Co(acac)3 → Co(acac)2 + acac, needs a change of spin, so its real rate may be lower by many powers of ten."]}}, "SiHCl3": {"fastest_at_400_°C": "SiHCl3 → SiCl2 + HCl", "log10 of the calculated channels' forward rate per second at 200, 300 and 400 °C": {"ωB97M-V": [-18.0, -12.5, -8.6], "PBE0-D3(BJ)": [-16.2, -11.0, -7.4], "r²SCAN-D4": [-15.6, -10.5, -7.0], "ωB97M(2)": [-18.8, -13.1, -9.2], "CCSD(T)": [-18.4, -12.8, -8.9]}}, "H2": {"fastest_at_400_°C": "H2 → 2 H", "log10 of a ceiling on the calculated channels' forward rate per second at 200, 300 and 400 °C": {"ωB97M-V": [-39.8, -31.6, -25.8], "PBE0-D3(BJ)": [-38.0, -30.1, -24.5], "r²SCAN-D4": [-39.4, -31.3, -25.6], "ωB97M(2)": [-39.8, -31.6, -25.8], "CCSD(T)": [-40.2, -31.9, -26.1]}}}}, "simulated_growth": {"about": "Simulated every 25 °C. Growth is the metal's atoms a nm² in the last cycle, and counts from 0.15. It's unlimited, as in chemical vapour deposition, if it's over 30 or if a dose of the precursor by itself still deposits over a quarter as much after 200 to 1,900 s of it, on the shared steps, which lack any traps or routes that this cycle's add. That deposit may then still be changing, by tenfold or more. What one reactant deposits otherwise is named at about that share, and etching is a net loss of the metal. Such rates assume an endless supply of gas. Self-limited growth needn't be saturated, since the cycle may clear the residues that stop a reactant by itself. A window is where growth is self-limited, the metal's share of the deposit is within 9 at.% of the film's, the precursor doesn't go on depositing with its residues, and no foreign solid is named. One is named only if it's favoured at the end of every dose (in unlimited growth, of the precursor's), among the elements and the incomplete set of compounds, nearly all binary, that were calculated. The face also has to hold over one atom a nm² of each of its foreign elements, even if only in whole ligands, so a solid may be favoured within a window too. Of several, the one that gains most for each of its atoms is named, though another may be more stable. Wherever growth passed those tests as self-limited, up to five cycles were also run with the precursor's dose 100 times as long, and likewise with that of any co-reactant with Al or Zn. The precursor's part of a deposit is its metal, and that co-reactant's is all the rest. Unless that part was then under 4.5 atoms a nm², or under 7.5 times the usual growth, whole runs followed with the dose 10 and 100 times as long, and one that swings gives its mean. A rise from one length to the next is steep if each usual dose's length adds over 0.15 atoms a nm², and over a quarter of the usual growth. Growth doesn't count as self-limited where that part passes 45 atoms a nm² (80 for the precursor on a metal, with a co-reactant of Si or B, or with one of Al or Zn where the precursor alone deposits under 0.15) with or after a steep rise, even if it then levels off. Where the hundredfold dose gave under 45, but over 13.5 and over 22.5 times the usual growth, a dose 1,000 times as long was run too, which counts only if its own rise is steep. All those runs start from the clean face, which a longer dose can poison sooner, so a rise can be missed. The amounts are given up to 400 °C, and not for the further runs. All four functionals put every checked deposition from a halide, a carbonyl or RuO4 too far uphill, by about half of its enthalpy's mean size, so a lack of growth, or etching, may be false even where they agree.", "doubt": "The precursor's carbon has no sink in the model's main runs, so any that stays shuts the face, and limits the growth by assumption. A lack of deposition by the precursor alone, or a window's upper end, is therefore no sign that it's stable. In the other limit, if its carbon can also become graphite with no barrier, which may be too easy, the precursor alone first goes on depositing at 325 °C in rev-vdW-DF2. Only bare C atoms and chains become graphite, so any other fragments can jam the face, and delay that by over 100 K. Up to 400 °C the film is etched as CoCl2 in only some functionals (375 to 400 °C in optB88-vdW; 325 to 400 °C in RPBE), so that may be their error. At 325 °C that gas's vapour pressure is about 1e-1 Pa in rev-vdW-DF2, 1e-4 Pa in r²SCAN+rVV10, 1e-2 Pa in optB88-vdW and 1e9 Pa in RPBE.", "rev-vdW-DF2": {"outcomes": {"50 to 125 °C": "no growth of CoSi, with solid SiO2 favoured", "150 to 250 °C": "no growth of CoSi", "275 °C": "no growth of CoSi, with solid SiC favoured", "300 °C": "self-limited growth, with solid SiC favoured", "325 to 400 °C": "self-limited growth", "425 to 650 °C": "etching; a dose converts or removes nearly all of the main solid within reach, so the amounts may depend on that assumed depth"}, "°C": [100, 150, 200, 250, 300, 350, 400], "Co in a cycle": [0.008, 0, 0, 0.016, 0.38, 0.74, 0.78], "Si in a cycle": [0.0088, 0, 0, 0.016, 0.38, 0.74], "Co from the precursor alone, with no sink for its carbon": [0, 0, 0, 0, 0, 0, 0.0052], "Co from the precursor alone, if its residues can form solids, and its carbon graphite, with no barrier": [0, 0, 0, 0, 0.067, 0.39, 1.7], "still_changing_in_the_last_cycle": "125 °C", "C left in broken ligands by its first dose": [12, 11, 10, 9.9, 10, 8.9, 9.2], "at_275_°C_where_the_cycles_give_no_growth": {"left_on_each_nm2": {"CH2CCHCCH*": 2.7, "Si*": 1.6, "C2*": 0.53}, "most_limiting_step": "CH2CCHCCH* → CH2CCHC* + CH*, in the dose and purge of H2. Its barrier on the bare face is 1.63 eV. Made ten times faster both ways, it raises the growth a few cycles later from 0.092 to 0.19, the most of 44 tried that pile up no residue. Over the last 20 of 200 more cycles the mean growth is 0.19 with that haste, and 0.092 without."}}, "r²SCAN+rVV10": {"outcomes": {"50 to 125 °C": "no growth of CoSi, with solid SiO2 favoured", "150 to 225 °C": "no growth of CoSi", "250 °C": "no growth of CoSi, with solid SiO2 favoured", "275 °C": "no growth of CoSi; a dose converts or removes nearly all of the main solid within reach, so the amounts may depend on that assumed depth", "300 to 325 °C": "no growth of CoSi", "350 to 550 °C": "self-limited growth", "575 to 600 °C": "etching", "625 to 650 °C": "etching; a dose converts or removes nearly all of the main solid within reach, so the amounts may depend on that assumed depth"}, "°C": [100, 150, 200, 250, 300, 350, 400], "Co in a cycle": [0, 0, 0, 0, 0.03, 0.34, 0.71], "Si in a cycle": [0.013, 0.0086, 0, 0.0058, 0.032, 0.34, 0.72], "Co from the precursor alone, with no sink for its carbon": [0, 0, 0, 0, 0, 0, 0], "Co from the precursor alone, if its residues can form solids, and its carbon graphite, with no barrier": [0, 0, 0, 0, 0, 0.032, 0.021], "still_changing_in_the_last_cycle": "150 °C", "C left in broken ligands by its first dose": [12, 13, 13, 12, 10, 8.6], "at_325_°C_where_the_cycles_give_no_growth": {"left_on_each_nm2": {"CH2CCHCCH*": 2.5, "Si*": 2.1, "C2*": 0.86, "CH*": 0.068}, "most_limiting_step": "CH2CCHCCH* → CH2CCHC* + CH*, in the dose and purge of H2. Its barrier on the bare face is 1.76 eV. Made ten times faster both ways, it raises the growth a few cycles later from 0.13 to 0.41, the most of 44 tried that pile up no residue. Over the last 20 of 200 more cycles the mean growth is 0.41 with that haste, and 0.13 without."}}, "optB88-vdW": {"outcomes": {"50 to 150 °C": "no growth of CoSi, with solid SiO2 favoured", "175 to 200 °C": "no growth of CoSi", "225 to 250 °C": "no growth of CoSi, with solid SiC favoured", "275 °C": "no growth of CoSi, with solid C favoured", "300 °C": "self-limited growth, off the film's composition, with solid C favoured", "325 to 350 °C": "self-limited growth, off the film's composition", "375 to 400 °C": "etching", "425 to 650 °C": "etching; a dose converts or removes nearly all of the main solid within reach, so the amounts may depend on that assumed depth"}, "°C": [100, 150, 200, 250, 300, 350, 400], "Co in a cycle": [0.0088, 0, 0, 0.0052, 0.19, 0.34, -2.5], "Si in a cycle": [0.0089, 0, 0, 0.0052, 0.053, 0, -2.5], "Co from the precursor alone, with no sink for its carbon": [0.0091, 0, 0, 0, 0, 0, 0.023], "Co from the precursor alone, if its residues can form solids, and its carbon graphite, with no barrier": [0.0091, 0, 0, 0, 0.03, 0.011, 0], "still_changing_in_the_last_cycle": "100 °C", "C left in broken ligands by its first dose": [13, 13, 14, 13, 11, 8.6, 8.5], "at_275_°C_where_the_cycles_give_no_growth": {"left_on_each_nm2": {"CH2CCHCCH*": 3.1, "C2*": 0.32, "Cl*": 0.069}, "most_limiting_step": "CH2CCHCCH* → CH2CCHC* + CH*, in the dose and purge of H2. Its barrier on the bare face is 1.63 eV. Made ten times faster both ways, it raises the growth a few cycles later from 0.038 to 0.12, the most of 43 tried that pile up no residue. Over the last 20 of 200 more cycles the mean growth is 0.12 with that haste, and 0.038 without."}}, "RPBE": {"outcomes": {"50 to 300 °C": "no growth of CoSi", "325 to 450 °C": "etching", "475 to 650 °C": "etching; a dose converts or removes nearly all of the main solid within reach, so the amounts may depend on that assumed depth"}, "°C": [100, 150, 200, 250, 300, 350, 400], "Co in a cycle": [0, 0, 0, 0, -0.065, -0.7, -2.3], "Si in a cycle": [0, 0, 0, 0, -0.065, -0.7, -2.3], "Co from the precursor alone, with no sink for its carbon": [0, 0, 0, 0, 0, 0, 0], "Co from the precursor alone, if its residues can form solids, and its carbon graphite, with no barrier": [0, 0, 0, 0, 0, 0, 0], "C left in broken ligands by its first dose": [0, 0, 0, 0, 0, 0, 0], "at_300_°C_where_the_cycles_give_no_growth": {"left_on_each_nm2": {}}}, "rev-vdW-DF2, if every adsorbate crowds every other": {"50 to 100 °C": "no growth of CoSi, with solid SiO2 favoured", "125 to 275 °C": "no growth of CoSi", "300 to 475 °C": "self-limited growth", "500 to 525 °C": "etching", "550 to 650 °C": "etching; a dose converts or removes nearly all of the main solid within reach, so the amounts may depend on that assumed depth"}, "rev-vdW-DF2, if a metal atom can join or leave the film with one halogen, as at a kink": {"50 to 125 °C": "no growth of CoSi, with solid SiO2 favoured", "150 to 250 °C": "no growth of CoSi", "275 °C": "no growth of CoSi, with solid SiC favoured", "300 °C": "self-limited growth, with solid SiC favoured", "325 to 400 °C": "self-limited growth", "425 to 650 °C": "etching; a dose converts or removes nearly all of the main solid within reach, so the amounts may depend on that assumed depth"}}, "one_simulated_cycle": {"about": "Cycle 3 of rev-vdW-DF2's simulation at 375 °C, on each nm². Only the largest amounts are given.", "doses": [{"dose": "Co(acac)3", "gases_given_off_less_taken_up": {"H2(g)": 8.1, "CO2(g)": 1.1, "Co(acac)3(g)": -0.78, "H2O(g)": 0.066, "C2H2(g)": 0.0081}, "left_after_its_purge": {"C2*": 4.6, "O*": 1.1}, "change_in_solids": {"Co2Si(s)": 0.34, "CoSi(s)": 0.093}}, {"dose": "SiHCl3", "gases_given_off_less_taken_up": {"SiHCl3(g)": -3200, "SiCl2(g)": 2400, "HCl(g)": 1500, "H2(g)": 840, "SiCl4(g)": 840, "CO(g)": 0.54, "CO2(g)": 0.23}, "left_after_its_purge": {"Cl*": 4.3, "C2*": 4.2, "Si*": 0.33, "SiCl*": 0.071}, "change_in_solids": {"CoSi(s)": 0.68, "Co2Si(s)": -0.34}}, {"dose": "H2", "gases_given_off_less_taken_up": {"H2(g)": -11, "HCl(g)": 4.5, "C2H4(g)": 4.1, "CH4(g)": 0.1, "C2H6(g)": 0.019}, "left_after_its_purge": {"Si*": 0.41}, "change_in_solids": {}}]}, "simulated_window_up_to_400_°C": {"rev-vdW-DF2": "325 to 400 °C", "r²SCAN+rVV10": "350 to 400 °C", "optB88-vdW": "none", "RPBE": "none", "agreement": "The functionals disagree on whether there is one.", "rev-vdW-DF2, if every adsorbate crowds every other": "300 to 400 °C", "rev-vdW-DF2, if a metal atom can join or leave the film with one halogen, as at a kink": "325 to 400 °C", "what the precursor's own deposition leaves of each window if its carbon can also become graphite with no barrier": {"rev-vdW-DF2": "none", "r²SCAN+rVV10": "350 to 400 °C"}, "caveat": "Within rev-vdW-DF2's window, a long dose of the precursor by itself favours solid C. It might go on decomposing on that solid, which the model can't show, so a real window may end far lower.", "solids_within_a_cycle": "At 375 °C rev-vdW-DF2 favours solid C after Co(acac)3, by 0.80 eV an atom; and C after SiHCl3, by 0.85 eV an atom. The model keeps such atoms on top, for another dose to remove, so a real film may be less pure, or that solid.", "self-limited growth, without the window's other conditions": {"rev-vdW-DF2": "300 to 400 °C", "r²SCAN+rVV10": "350 to 400 °C", "optB88-vdW": "300 to 350 °C", "RPBE": "none"}}}